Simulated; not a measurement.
{"defect": "interstitial O", "place": "1.0 Å into the Si from interface 2, Si(001) under Si₄O₅N₂", "stack": "Si₄O₅N₂ on Si(001)", "series": ["interstitial O in a stack of Si₄O₅N₂ on Si(001), by its depth at interface 2, Si(001) under Si₄O₅N₂", "an interstitial at one place by the interface (at atom O121) in a stack of Si₄O₅N₂ on Si(001), by its element"], "model": "The clean cell has 236 atoms and is 11.5 × 11.5 Å in the plane. It repeats 18 Å of Si and 11 Å of amorphous Si₄O₅N₂, with no vacuum. In the plane the Si has r²SCAN's lattice constant (a = 5.444 Å). The film is one small, fully bonded network of about 2.4 g/cm³, which stands in for the glass. The channel's atoms with one, two and three bonds to O or N number 4, 4 and 1 at interface 1, and 4, 5 and 3 at interface 2. The cell is one of 48 networks that were annealed by switching bonds under a model of springs, with six H atoms on chosen sorts of site. The learned potential PET-MAD relaxed the lowest, and r²SCAN chose among eight for a low energy, a clean gap, a small field in the channel and a usual density. The cell was aged until 47 anneals and pushes with PET-MAD proposed nothing that r²SCAN put 0.01 eV lower. r²SCAN then relaxed its atoms and its period. A real interface has many local structures, and this is only one.", "method": "Plane-wave PAW DFT in our DFT code, with waves that fade out about a cutoff of 510 eV and end at 561, the one k-point (¼, ¼, ¼) and 0.01 eV of Gaussian smearing. The meta-GGA r²SCAN and the screened hybrid HSE06 each relaxed all the atoms, at a fixed lattice. The learned potential PET-MAD, which knows no charge, relaxed 78 starts near this site and proposed 20 forms. Rough neutral single points, and then the relaxed states' orbitals, suggested which charges could be stable with the Fermi level between about -1.6 and 2.7 eV on HSE06's scale below. No charge past ±4 was tried, nor past ±2 in a cell that differs from the clean one only by an O atom or an added H. r²SCAN relaxed the likeliest forms, and some that were built by rule, with the charge +1, 0, −1 or −2. In each charge that it held, it also relaxed any new form among the lowest two that another learned potential found from those forms and 32 or more distortions. That search had two rounds, whose starts and forms are counted together, repeats included. The second had more and other distortions, and handed up to twice as many forms to r²SCAN. HSE06 relaxed the lowest of them and further starts, with the charge +1 or 0. Each charge's lowest state was then solved again, in every functional, with a free spin and a search for lower electronic states. A charge counts only if it stays at the defect. Its periodic images are removed by this study's own solution of Komsa and Pasquarello's model, with a Gaussian charge and a fitted dipole between layers of calculated permittivity, lined up at the far atoms. As a check, HSE06 relaxed each state again in a cell of twice the area, without that search. A layer's band edges are calculated apart, in the same functional on a k-mesh, and lined up by the potential at its inner atoms. They are the bulk material's, and lack a thin layer's confinement, though a monolayer's are those of the lone sheet. A crystal's have r²SCAN's shift from spin–orbit coupling, which nothing else has, and a glass's lie in the tails of its bands. No energy has vibrations or temperature.", "known_errors": "Against 10 measured levels of dangling bonds at Si and SiC under SiO₂, HSE06 was 0.58 eV off on average (28% of the gap). That failed our check, as it did no better between like cases than predicting no change. On Si its +1/0 levels were on average 0.31 eV too low (28%), and its 0/−1 levels 0.13 eV too high (12%). On SiC those of a C adatom over a second-layer C, which may not be the measured centre, were 2.01 eV too high (62%). Against 46 measured levels of main-group defects in bulk crystals, placed in the middle of such stacks' channels, HSE06 gave a value for 43, and was 0.13 eV off on average (7% of the gap). That missed our marks, but beat predicting no change between like cases. Against 24 measured levels of transition metals placed likewise, HSE06 was 0.18 eV off on average (13% of the gap). That passed our check. Against 9 measured levels in insulators, which are less surely assigned, HSE06 gave a value for 7, and was 0.54 eV off on average (8% of the insulator's calculated gap), mostly too low. That missed our marks, but beat predicting no change between like cases. Against 36 measured valence offsets at insulators, HSE06 was 0.73 eV off on average (36% of their size), mostly too low. That missed our marks, but beat predicting no change between like cases. HSE06's isotropic hyperfine couplings were a median of 22% from 9 measured ones. That missed our marks, but beat predicting no change between like cases. A 4×4 k-mesh moved r²SCAN's formation energies of seven defects by up to 0.03 eV (about 1%) in a stack on Si that is 12 Å wide, and a Si vacancy's by 0.18 eV (about 5%) in one of 11 Å. The search for forms had one round unless the method says two, and it can miss a lower one, above all in a glass. After one round, a harder search put some charge over 0.1 eV lower in r²SCAN in 18 of 70 random defects, by 0.55 eV on average (19% of those formation energies) and up to 1.3. After two, a third round did so in 8 of 50 others, by 0.47 eV on average (23% of those formation energies) and up to 1.0. A state with fewer than two unpaired electrons had our DFT code's light search for lower electronic states, and its standard one lowered none of 180 such states. In 139 defects, VASP's r²SCAN levels on the same structures differed by 0.02 eV on average (0.8% of the first layer's HSE06 gap).", "notes": ["None of the other charges that were tried gave HSE06 a deep level in that range. This cell can't show a shallow level."], "conventions": "Edges, levels and orbitals count from each functional's own valence edge of Si, where that layer comes nearest to the defect. A formation energy has the Fermi level there, and exchanges atoms with O₂ molecules. Atoms keep their numbers in the clean stack. The near atoms' places count from the defect's centre, with z across the layers. Each is at its periodic image nearest that, so a bond may cross the cell's edge. An IAO charge is an atom's charge in our DFT code's intrinsic atomic orbitals.", "band_edges_eV": {"HSE06": {"Si": {"valence": 0.0, "conduction": 1.13}, "amorphous Si₄O₅N₂": {"valence": -2.21, "conduction": 3.79}}, "HISS": {"Si": {"valence": 0.0, "conduction": 1.41}, "amorphous Si₄O₅N₂": {"valence": -2.54, "conduction": 4.32}}, "TASK": {"Si": {"valence": 0.0, "conduction": 1.0}, "amorphous Si₄O₅N₂": {"valence": -2.13, "conduction": 4.49}}, "r²SCAN": {"Si": {"valence": 0.0, "conduction": 0.76}, "amorphous Si₄O₅N₂": {"valence": -1.8, "conduction": 3.23}}, "G₀W₀ from HSE06, in the bulk crystal, on HSE06's scale, with no like correction to the defect's levels": {"known_error": "G₀W₀'s edges aren't shown to be better than the hybrids'. It has no vertex terms or vibrations, its gap of Si is 1.41 eV, or 26% over the 1.12 measured at room temperature, and a start from r²SCAN made seven crystals' gaps 6 to 15% narrower.", "Si": {"valence": -0.55, "conduction": 0.86}}}, "lowest held charges as the Fermi level rises through the gap of Si": {"HSE06": ["0"], "HISS": ["0"], "TASK": ["0"], "r²SCAN": ["0"]}, "charge_states": [{"charge": "0", "formation_energy_eV": {"HSE06": -4.0, "HISS": -4.33, "r²SCAN": -4.16}, "in_HSE06": {"net_spin_moment_mu_B": 0, "atoms": [{"atom": "O237", "bonds_angstrom": {"Si1": 1.617, "Si11": 1.634}, "bond_angles_degrees": [148.0], "iao_charge": -0.91}, {"atom": "Si1", "bonds_angstrom": {"O237": 1.617, "O225": 1.624, "N142": 1.71, "Si13": 2.349}, "bond_angles_degrees": [100.8, 103.2, 104.5, 113.4, 116.9, 117.7], "iao_charge": 1.37, "iao_charge_in_the_clean_stack": 0.99}, {"atom": "Si11", "bonds_angstrom": {"O237": 1.634, "Si2": 2.315, "Si20": 2.353, "Si23": 2.356}, "bond_angles_degrees": [99.5, 101.5, 110.4, 110.5, 112.3, 122.0], "iao_charge": 0.58, "iao_charge_in_the_clean_stack": -0.09}], "new_bonds_angstrom": {"Si1–O237": 1.62, "Si11–O237": 1.63}, "broken_bonds_angstrom": {"Si1–Si11": 3.13}, "largest_move_of_a_host_atom_angstrom": {"within 5 Å": 0.39, "beyond": 0.15}, "included_correction_for_periodic_images_eV": 0.0, "near_atoms_angstrom": {"O237": [0.0, 0.0, 0.0], "Si1": [0.51, -1.42, -0.59], "Si11": [0.03, 1.09, 1.22], "O225": [-0.37, -1.64, -1.93], "N142": [2.09, -1.35, -1.24], "Si168": [-1.51, -0.69, -2.57], "Si2": [0.58, 3.03, 0.09], "Si13": [0.17, -2.9, 1.21], "O201": [-2.69, -0.7, -1.49], "N133": [-1.1, 0.96, -2.87], "Si20": [-1.92, 0.92, 2.52], "Si23": [1.95, 0.87, 2.57], "H122": [0.01, 3.2, -1.26], "O233": [-2.3, 2.49, -0.85], "O121": [3.35, 1.3, -0.39], "O228": [1.38, 0.22, -3.53], "Si6": [3.51, -1.45, -0.21]}}, "change of HSE06's formation energy in a cell of twice the area, eV": -0.02, "higher_forms_without_the_electronic_search": {"r²SCAN": [{"eV_higher": 1.01, "net_spin_moment_mu_B": 0, "new_bonds_angstrom": {"Si2–O237": 1.63, "Si11–O237": 1.64}, "broken_bonds_angstrom": {"Si2–Si11": 3.02}}]}}], "charges_tried_and_not_held": {"HSE06": {"+1": "a hole lay in the stack's own filled states, wholly or in part"}, "r²SCAN": {"+1": "a hole lay in the stack's own filled states, wholly or in part", "−1": "an electron lay in the stack's own empty states, wholly or in part", "−2": "an electron lay in the stack's own empty states, wholly or in part"}}, "agreement_of_the_functionals": {"formation_energies_of_one_sign": "1 of 1"}, "run_times": ["r²SCAN relaxation in our DFT code, 5 runs (236 to 237 atoms): 60 to 396 s each on 16 vCPUs (AMD EPYC, Intel Xeon).", "search of the defect's forms with the learned potential PET-MAD, 2 runs (237 atoms): 250 to 472 s each on 16 vCPUs (AMD EPYC, Intel Xeon).", "r²SCAN single point with a search for lower states in our DFT code (236 atoms): 93 s on 16 vCPUs (AMD EPYC).", "r²SCAN rough single points on the proposed forms in our DFT code, 6 runs (237 atoms): 38 to 144 s each on 16 vCPUs (AMD EPYC, AMD EPYC 9755, Intel Xeon).", "relaxations with a learned potential, and not DFT, 2 runs (237 atoms): 5 to 7 s each on one shared H100.", "r²SCAN single point with a search for lower states in our DFT code (237 atoms): 11 s on one H100.", "r²SCAN relaxation in our DFT code, 4 runs (237 atoms): 11 to 18 s each on one H100.", "HSE06 relaxation in our DFT code (236 atoms): 245 s on 16 vCPUs (AMD EPYC).", "HSE06 single point with a search for lower states in our DFT code (236 atoms): 29 s on one H200.", "HSE06 relaxation in our DFT code, 3 runs (237 to 473 atoms): 14 to 33 s each on one H100.", "HSE06 single point with a search for lower states in our DFT code (237 atoms): 30 s on one H100.", "HISS single point with a search for lower states in our DFT code (237 atoms): 71 s on one H100.", "HISS single point with a search for lower states in our DFT code (236 atoms): 48 s on one H200.", "TASK single point with a search for lower states in our DFT code (237 atoms): 18 s on one H100.", "TASK single point with a search for lower states in our DFT code (236 atoms): 90 s on 16 vCPUs (AMD EPYC).", "HSE06 relaxation in our DFT code (472 atoms): 36 s on one H200."]}